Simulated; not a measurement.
{"formula": "Th3In5", "space_group": "Cmcm", "property": "plasma frequency and Fermi velocity", "method": {"name": "r²SCAN", "program": "The DFT code and BoltzTraP2 26.3.1", "known_error": "In our tests on 28 metals, its plasma frequencies missed the measured ones by 13% in the median and were mostly too high, most of all in the magnets Fe and FeSn, at 1.7 and 2.6 times the measured."}, "notes": ["BoltzTraP2 interpolated the bands from 1449 irreducible k-points. The sums over the Fermi surface are at 300 K, without spin–orbit coupling. The plasma frequency is Drude's, unscreened. All electrons are taken to have one mean free path λ, which isn't calculated. Correlations that make electrons heavier are left out."], "values": {"plasma_frequency_eV": 2.5, "rms_fermi_velocity_1e5_m_per_s": 3.67, "resistivity_times_mean_free_path_1e-16_ohm_m2": 31.0, "lowest_plasma_frequency_eV": 2.27, "highest_plasma_frequency_eV": 2.89, "resistivity_times_mean_free_path_along_best_axis_1e-16_ohm_m2": 23.9, "resistivity_times_mean_free_path_along_worst_axis_1e-16_ohm_m2": 36.5}, "structure": {"cell": {"a": 10.309, "b": 8.279, "c": 10.412}, "sites": [["Th", "4c", 0, 0.1338, 0.25], ["Th", "8e", 0.2943, 0, 0], ["In", "4c", 0, 0.52, 0.25], ["In", "8f", 0, 0.1915, 0.5513], ["In", "8g", 0.2085, 0.7848, 0.25]], "relaxed_in": "r²SCAN", "starting_structure": "a calculated one from the Materials Project"}, "ground_state": {"method": "r²SCAN", "program": "dft", "energy_above_hull_meV_per_atom": 0, "magnetic_order": "none"}, "notes_on_the_results": {"notes": ["The plasma frequency is 2.89 eV along c, 2.29 along a and 2.27 along b, with a root mean square of 2.50. On their own k-mesh, these sums have 0.49 states per eV and atom at the Fermi level.", "The resistivity times λ is 23.9 × 10⁻¹⁶ Ω m² along c, 36.3 along a and 36.5 along b, with a harmonic mean of 31.0."]}, "run_times": {"this_property": ["r²SCAN single point with band energies, 9 runs (16 atoms, 108 k-points): from 17 s (bands at 42 k-points) to 3.8 min (bands at 1,449 k-points) on 16 vCPUs (AMD EPYC), summing to 12 min.", "BoltzTraP2, band interpolation and Boltzmann transport, 5 runs (16 atoms): from 2 s (7 bands, 42 irreducible k-points) to 11 s (8 bands, 1,449 irreducible k-points) on 4 vCPUs (Intel Xeon), summing to 23 s.", "Together these used 3.1 vCPU-hours."]}}